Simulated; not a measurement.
{"property": "hyperfine couplings of a paramagnetic defect, as ESR and ENDOR would see them", "host": "SiGe, ordered as zinc blende (the real alloy is random)", "formula": "SiGe", "defect": "an interstitial Mn", "symbol": "Mn_i", "charge": 1, "spin_S": "2", "method": "Every coupling is calculated by DFT, and not measured, in the plane-wave PAW program VASP 6.6.1 (a patched build), with the tensors as in Szász, Hornos, Marsman and Gali (Phys. Rev. B 88, 075202). Each is under its method's name: the screened hybrid HSE06; DD-PBE0, an unscreened hybrid with a share of 1/ε∞ = 0.081 of exact exchange (with ε∞ from HSE06 in our DFT code); the meta-GGA r²SCAN; or the GGA PBEsol. With less exact exchange a trapped carrier tends to spread further. The cell has 216 sites, on r²SCAN's lattice from our DFT code, with the Γ point alone, a cutoff of 400 eV and the PAW files Ge_GW, Mn_pv and Si_GW. The starting structure and the spin came from an earlier search over sites, shapes and spins, in r²SCAN and HSE06 in our DFT code. HSE06 relaxed it at that spin, aiming at forces under 0.05 eV/Å. Each method was then made self-consistent at that one structure and spin, from HSE06's orbitals. To show the one k-point's error, which is probably smaller in the hybrids, PBEsol was also run on a 2×2×2 Monkhorst–Pack mesh. The contact term includes VASP's perturbative term for the core's polarisation at Mn, which VASP finds with a GGA's potential in every method. It leaves out the frozen core's polarisation at Ge and Si. No quadrupole coupling is given for Ge, as the field gradient there depends too much on the PAW file or on spin–orbit coupling. No zero-field splitting is given, since this method can't give one for spins on heavier atoms or on separate anions. The calculation is scalar-relativistic, with no spin–orbit coupling, and so has no g shift and no orbital term. It has no vibrations either. Nuclear spins, moments and abundances are from EasySpin's table, after Stone (IAEA INDC(NDS)-0658 and 0650).", "lab_check": "For transition-metal guests' own nuclei, the method missed its check against 28 measured couplings: HSE06's median error in a coupling's size was 39%, with 8 within 30%. DD-PBE0's was 39%, r²SCAN's 51% and PBEsol's 48%. Even the 16 d³ and d⁵ ions of V to Fe, which have little orbital moment, were all too small in size in HSE06, by 30 to 57%. The 5 d⁷ and d⁸ ions of Co, Ni and Cu, whose orbital term is left out, were all too large, by 15 to 216%. For nuclei other than transition-metal guests' own, the method passed its check against 73 measured couplings of 45 centres: HSE06's median error in a coupling's size was 7%, with 65 within 30%. DD-PBE0's was 7%, r²SCAN's 10% and PBEsol's 19%. HSE06's median error in 16 measured quadrupole couplings' sizes was 8%, and 58 of 71 centres had the point group of their source's model. Signs weren't checked, and many of the measured values were read from abstracts or from others' tables. Another 8 measured centres have no finished calculation.", "known_error": "In tests in HSE06 on a few centres, the largest coupling of the atom with the most spin changed by up to 7% in a cell twice as large (5 centres, in SiC, AlN, Si₃N₄ and HfO₂), by up to 3% with a higher cutoff and finer grids (9 centres), and by under 1% when relaxed further (10). In the first two of those tests, weaker couplings changed by up to 11% and 6%. All of those were at the Γ point. For five more centres in smaller cells of InGaZnO₄, In₂O₃ and ZnO, three of them at a mean-value point, the higher cutoff and finer grids changed none by over 4%. In narrower gaps the spin reaches further, and the errors are larger: for Se⁺ in Si, in PBEsol, 512 sites on a mesh changed the nearest Si's coupling by about 20%, and a weaker one by over a factor of two. Each PAW file was tested on a few small radicals or free ions, against all-electron X2C in PySCF in the same functional, with the coupling's operator by our own code. Each isotope below has VASP's error in a for the worst test with s-like spin, and for the worst with pure p or d spin, whose a comes from polarisation alone, where there was such a test. Those errors are percentages of the all-electron HSE06 value, and a positive one lies on the side away from zero. With p or d spin, much of r²SCAN's and PBEsol's difference from HSE06 in a is this error in the core's treatment, so b and the atoms' spins compare the functionals more fairly. The field gradients weren't tested in that way. Quadrupole couplings of B, Zn, Ga, Ge and In may be somewhat off. Searching 47 defects again, with three times the random moves, found a state that was over 0.1 eV lower at 5 of their 154 stable charges (3%), all in oxides.", "definitions": "Couplings are for H = S·A·I, with the state's whole spin S, and include the sign of the isotope's magnetic moment. The isotropic part a is the contact term. The axial part b is half of the dipolar principal value of largest size, so an axial tensor has a + 2b along its axis and a − b across it. At g = 2, 28.0 MHz splits a line by 1 mT. Vzz is the electric field gradient's principal value of largest size, and η is |Vxx − Vyy|/|Vzz|. In the methods other than HSE06, b and Vzz are from the principal values whose axes lie nearest to HSE06's. An atom's spin is the net spin, in electrons, of all the space that is nearer to it than to any other atom, so a vacancy's is shared among its neighbours. The parts by angular momentum are those within its PAW sphere, which misses much of a diffuse orbital and can take in some of a neighbour's. Places are in Å from the defect's middle. They and the axes are in the Cartesian frame of the primitive cell below. A small v is a vacancy.", "notes": ["Spin lies in the d shell of Mn. Except in high-spin d⁵ and octahedral d³, the missing orbital term can change its couplings by up to a factor of three, or even their sign."], "structure_in_HSE06": {"in_words": "One Mn lies between the sites, with 4 Si at 2.40 to 2.52 Å and 6 Ge at 2.81 to 2.83 Å.", "atoms_as_element_x_y_z_spin": ["Mn 0.00 0.00 0.00 3.81", "Si 1.38 -1.39 1.39 0.01", "Si -1.46 1.45 1.45 0.03", "Si 1.45 1.45 -1.46 0.03", "Si -1.46 -1.45 -1.46 0.03", "Ge -0.03 2.81 -0.03 0.02", "Ge -2.81 0.02 -0.03 0.02", "Ge -0.03 0.02 -2.81 0.02", "Ge 2.83 0.03 -0.04 -0.02", "Ge -0.04 0.03 2.83 -0.02", "Ge -0.04 -2.83 -0.04 -0.02"]}, "spin_on_all_atoms_by_element": {"HSE06": {"Ge": 0.06, "Mn": 3.81, "Si": 0.14}, "DD-PBE0": {"Ge": 0.21, "Mn": 3.52, "Si": 0.28}, "r²SCAN": {"Ge": 0.16, "Mn": 3.62, "Si": 0.22}, "PBEsol": {"Ge": 0.37, "Mn": 3.2, "Si": 0.43}, "PBEsol on the mesh": {"Ge": 0.32, "Mn": 3.28, "Si": 0.4}}, "isotopes": {"⁵⁵Mn": {"I": "5/2", "γ/2π_MHz/T": 10.529, "Q_barn": 0.33, "natural_abundance_percent": 100.0, "tests_on_radicals": {"with pure d spin": {"all_electron_a_in_HSE06_MHz": -291, "VASP's_error_percent": {"HSE06": -9, "r²SCAN": 13, "PBEsol": 0}}}}, "²⁹Si": {"I": "1/2", "γ/2π_MHz/T": -8.465, "natural_abundance_percent": 4.6832, "tests_on_radicals": {"with s-like spin": {"all_electron_a_in_HSE06_MHz": -416, "VASP's_error_percent": {"HSE06": 1, "r²SCAN": -5, "PBEsol": 2}}, "with pure p spin": {"all_electron_a_in_HSE06_MHz": -145, "VASP's_error_percent": {"HSE06": 3, "r²SCAN": -15, "PBEsol": 8}}, "VASP's_error_in_b_in_HSE06_percent": -1}}, "⁷³Ge": {"I": "9/2", "γ/2π_MHz/T": -1.49, "Q_barn": -0.19, "natural_abundance_percent": 7.73, "tests_on_radicals": {"with s-like spin": {"all_electron_a_in_HSE06_MHz": -209, "VASP's_error_percent": {"HSE06": 1, "r²SCAN": -2, "PBEsol": 1}}, "with pure p spin": {"all_electron_a_in_HSE06_MHz": -60.2, "VASP's_error_percent": {"HSE06": -3, "r²SCAN": -14, "PBEsol": 0}}, "VASP's_error_in_b_in_HSE06_percent": 1}}}, "about_the_shells": "No symmetry was imposed on the runs. The approximate point group has those of the crystal's operations that keep the nearby atoms within 0.07 Å (0.2 Å in a flexible network, if its bonds match), and the main spins and their couplings within 15%, in HSE06 or on a mesh if one was run. Spins and tensors are averaged over it, since the supercell and its k-point often have less symmetry than the defect. Where they split like nuclei by more than that, the group found is too low. A shell is the nuclei of one element that lie about as far from the defect's middle and whose principal values match within about 5% of the largest, by symmetry or by chance. Its values are their mean, and its place, neighbours and axis are those of one of them. Only the defect's own atoms, those with the most spin and the most strongly coupled are given, and none that lies nearly as close to the defect's image in the next cell. The values are for one frozen structure, whose spin can be gathered on fewer atoms than ESR finds. A real centre that hops or tunnels between like distortions shows their average, and one on another of the host's sites may differ.", "approximate_point_group": "C3v", "shells": [{"nucleus": "⁵⁵Mn", "count": 1, "role": "the defect's own and the one with the most spin in HSE06", "place_Å": "0.00 0.00 0.00", "neighbours": "4 Si at 2.40 to 2.52 Å and 6 Ge at 2.81 to 2.83 Å", "spin_on_each_atom": {"HSE06": 3.808, "DD-PBE0": 3.515, "r²SCAN": 3.619, "PBEsol": 3.201, "PBEsol on the mesh": 3.28}, "spin_in_its_sphere_in_HSE06": {"s": 0.025, "p": 0.024, "d": 3.644}, "isotropic_a_MHz": {"HSE06": -107, "DD-PBE0": -88.5, "r²SCAN": -59.4, "PBEsol": -80.5, "PBEsol on the mesh": -78.7}, "core's_part_of_a_in_HSE06_MHz": -229, "axial_b_MHz": {"HSE06": -17.0, "DD-PBE0": -17.3, "r²SCAN": -14.8, "PBEsol": -12.8, "PBEsol on the mesh": -16.0}, "principal_values_in_HSE06_MHz": [-140, -89.6, -89.6], "axis_of_b_in_HSE06": "-0.58 0.58 -0.58", "quadrupole_coupling_eQVzz/h_MHz": {"HSE06": -53.5, "DD-PBE0": -50.5, "r²SCAN": -45.8, "PBEsol": -35.4, "PBEsol on the mesh": -44.8}, "η_in_HSE06": 0.0}, {"nucleus": "²⁹Si", "count": 1, "place_Å": "1.38 -1.39 1.39", "from_the_nearest_atom_with_the_most_spin_Å": 2.4, "neighbours": "1 Mn at 2.40 Å and 4 Ge at 2.40 to 2.47 Å", "spin_on_each_atom": {"HSE06": 0.011, "DD-PBE0": 0.034, "r²SCAN": 0.027, "PBEsol": 0.051, "PBEsol on the mesh": 0.046}, "spin_in_its_sphere_in_HSE06": {"s": -0.008, "p": 0.004, "d": -0.003}, "isotropic_a_MHz": {"HSE06": 17.7, "DD-PBE0": 15.6, "r²SCAN": 14.4, "PBEsol": 16.6, "PBEsol on the mesh": 13.4}, "axial_b_MHz": {"HSE06": 1.35, "DD-PBE0": 1.2, "r²SCAN": 1.53, "PBEsol": 1.22, "PBEsol on the mesh": 1.12}, "principal_values_in_HSE06_MHz": [20.4, 16.3, 16.3], "axis_of_b_in_HSE06": "-0.58 0.58 -0.58"}, {"nucleus": "²⁹Si", "count": 3, "place_Å": "1.45 1.45 -1.46", "from_the_nearest_atom_with_the_most_spin_Å": 2.52, "neighbours": "4 Ge at 2.39 to 2.46 Å and 1 Mn at 2.52 Å", "spin_on_each_atom": {"HSE06": 0.025, "DD-PBE0": 0.044, "r²SCAN": 0.04, "PBEsol": 0.06, "PBEsol on the mesh": 0.055}, "spin_in_its_sphere_in_HSE06": {"s": -0.003, "p": 0.005, "d": 0.003}, "isotropic_a_MHz": {"HSE06": 5.57, "DD-PBE0": 5.14, "r²SCAN": 3.47, "PBEsol": 4.33, "PBEsol on the mesh": 3.8}, "axial_b_MHz": {"HSE06": 0.9, "DD-PBE0": 1.06, "r²SCAN": 1.17, "PBEsol": 1.11, "PBEsol on the mesh": 0.98}, "principal_values_in_HSE06_MHz": [7.37, 4.82, 4.53], "axis_of_b_in_HSE06": "0.68 0.52 -0.52"}, {"nucleus": "⁷³Ge", "count": 3, "place_Å": "-0.03 2.81 -0.03", "from_the_nearest_atom_with_the_most_spin_Å": 2.81, "neighbours": "4 Si at 2.40 to 2.46 Å and 1 Mn at 2.81 Å", "spin_on_each_atom": {"HSE06": 0.021, "DD-PBE0": 0.033, "r²SCAN": 0.029, "PBEsol": 0.039, "PBEsol on the mesh": 0.036}, "spin_in_its_sphere_in_HSE06": {"s": 0.003, "p": 0.012}, "isotropic_a_MHz": {"HSE06": -2.63, "DD-PBE0": -2.37, "r²SCAN": -2.71, "PBEsol": -2.16, "PBEsol on the mesh": -2.55}, "axial_b_MHz": {"HSE06": -0.65, "DD-PBE0": -0.74, "r²SCAN": -0.77, "PBEsol": -0.79, "PBEsol on the mesh": -0.71}, "principal_values_in_HSE06_MHz": [-3.93, -2.12, -1.83], "axis_of_b_in_HSE06": "0.71 0.00 -0.71"}, {"nucleus": "²⁹Si", "count": 6, "place_Å": "4.16 -1.38 -1.43", "from_the_nearest_atom_with_the_most_spin_Å": 4.61, "neighbours": "4 Ge at 2.39 to 2.40 Å", "spin_on_each_atom": {"HSE06": 0.003, "DD-PBE0": 0.004, "r²SCAN": 0.004, "PBEsol": 0.004, "PBEsol on the mesh": 0.006}, "spin_in_its_sphere_in_HSE06": {"s": 0.001, "p": 0.003}, "isotropic_a_MHz": {"HSE06": -2.51, "DD-PBE0": -2.72, "r²SCAN": -3.05, "PBEsol": -2.94, "PBEsol on the mesh": -3.27}, "axial_b_MHz": {"HSE06": -0.29, "DD-PBE0": -0.3, "r²SCAN": -0.3, "PBEsol": -0.28, "PBEsol on the mesh": -0.28}, "principal_values_in_HSE06_MHz": [-3.1, -2.27, -2.16], "axis_of_b_in_HSE06": "0.74 -0.48 -0.47"}, {"nucleus": "⁷³Ge", "count": 1, "place_Å": "2.77 -2.77 2.77", "from_the_nearest_atom_with_the_most_spin_Å": 4.8, "neighbours": "4 Si at 2.40 Å", "spin_on_each_atom": {"HSE06": 0.002, "DD-PBE0": 0.001, "r²SCAN": -0.001, "PBEsol": 0.004, "PBEsol on the mesh": 0.004}, "spin_in_its_sphere_in_HSE06": {"s": -0.003, "d": 0.001}, "isotropic_a_MHz": {"HSE06": 2.57, "DD-PBE0": 2.22, "r²SCAN": 2.72, "PBEsol": 2.11, "PBEsol on the mesh": 1.68}, "axial_b_MHz": {"HSE06": -0.06, "DD-PBE0": -0.04, "r²SCAN": -0.04, "PBEsol": -0.06, "PBEsol on the mesh": -0.04}, "principal_values_in_HSE06_MHz": [2.63, 2.63, 2.44], "axis_of_b_in_HSE06": "-0.58 0.58 -0.58"}, {"nucleus": "⁷³Ge", "count": 3, "place_Å": "-0.04 -2.83 -0.04", "from_the_nearest_atom_with_the_most_spin_Å": 2.83, "neighbours": "4 Si at 2.39 to 2.47 Å and 1 Mn at 2.83 Å", "spin_on_each_atom": {"HSE06": -0.019, "DD-PBE0": -0.004, "r²SCAN": -0.012, "PBEsol": 0.006, "PBEsol on the mesh": 0.005}, "spin_in_its_sphere_in_HSE06": {"s": 0.001, "p": -0.012, "d": 0.002}, "isotropic_a_MHz": {"HSE06": -1.82, "DD-PBE0": -1.98, "r²SCAN": -2.04, "PBEsol": -1.95, "PBEsol on the mesh": -2.25}, "axial_b_MHz": {"HSE06": 0.24, "DD-PBE0": 0.18, "r²SCAN": 0.25, "PBEsol": 0.17, "PBEsol on the mesh": 0.17}, "principal_values_in_HSE06_MHz": [-2.15, -1.97, -1.33], "axis_of_b_in_HSE06": "0.50 0.71 0.50"}, {"nucleus": "⁷³Ge", "count": 3, "place_Å": "-2.85 2.85 2.79", "from_the_nearest_atom_with_the_most_spin_Å": 4.9, "neighbours": "4 Si at 2.39 to 2.40 Å", "spin_on_each_atom": {"HSE06": 0.012, "DD-PBE0": 0.018, "r²SCAN": 0.018, "PBEsol": 0.022, "PBEsol on the mesh": 0.021}, "spin_in_its_sphere_in_HSE06": {"s": 0.002, "p": 0.008}, "isotropic_a_MHz": {"HSE06": -1.55, "DD-PBE0": -1.48, "r²SCAN": -1.84, "PBEsol": -0.99, "PBEsol on the mesh": -1.6}, "axial_b_MHz": {"HSE06": -0.26, "DD-PBE0": -0.34, "r²SCAN": -0.36, "PBEsol": -0.41, "PBEsol on the mesh": -0.36}, "principal_values_in_HSE06_MHz": [-2.06, -1.31, -1.28], "axis_of_b_in_HSE06": "0.60 -0.60 -0.52"}], "agreement_between_methods": {"about": "Each is against HSE06. The overlap is 1 − Σ|s − s′|/Σ(|s| + |s′|) over all atoms, and is 1 where their spins are the same. The counts and the mean are over the shells above that have a principal value of 5 MHz or more in HSE06, and the mean is of the changes' sizes, in the principal value whose axis lies nearest to that of HSE06's largest.", "DD-PBE0": {"overlap_of_the_atoms'_spins": 0.93, "shells_with_the_same_sign_of_a": "3 of 3", "same_strongest_shell": true, "mean_change_in_the_largest_principal_value_percent": 8}, "r²SCAN": {"overlap_of_the_atoms'_spins": 0.95, "shells_with_the_same_sign_of_a": "3 of 3", "same_strongest_shell": true, "mean_change_in_the_largest_principal_value_percent": 24}, "PBEsol": {"overlap_of_the_atoms'_spins": 0.85, "shells_with_the_same_sign_of_a": "3 of 3", "same_strongest_shell": true, "mean_change_in_the_largest_principal_value_percent": 14}}, "host_crystal": {"space_group": "F-43m", "primitive_cell_Å": ["2.7734 -2.7734 0.0000", "-2.7734 0.0000 -2.7734", "2.7734 2.7734 0.0000"], "supercell_matrix": [[3, 6, 3], [3, 0, 3], [3, 0, -3]], "nearest_image_Å": 16.6}, "run_times": ["a rough start in PBEsol or PBEsol+U, an HSE06 relaxation, and the couplings in HSE06 and then in the three other methods, and in PBEsol on a mesh, in VASP (217 atoms): 10,417 s on 32 vCPUs (Intel Xeon)."]}